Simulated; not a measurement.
{"formula": "FeS2", "space_group": "Pnnm", "property": "band gap under pressure", "method": {"name": "r²SCAN, from cells of slightly less and more volume with the shape and atoms relaxed, at 0 K", "program": "dft", "known_error": "In our tests of r²SCAN on nine mostly stiff crystals without moments, the gap's dE/d ln V was on average 1.0 eV from the measured one and its dE/dP 7 meV per GPa, though a soft crystal's error per GPa can be many times that."}, "notes": ["The remaining notes are on the crystal's structure and ground state.", "The gap in r²SCAN is typically 20 to 30% too narrow, by our tests."], "caution": "Some of these results are doubtful; see the notes after them.", "structure": {"cell": {"a": 4.431, "b": 5.4, "c": 3.379}, "sites": [["Fe", "2a", 0, 0, 0], ["S", "4g", 0.201, 0.3778, 0]], "relaxed_in": "r²SCAN", "starting_structure": "a measured one from the Crystallography Open Database"}, "values": {"gap_slope_with_pressure_meV_per_GPa": 10.3, "gap_slope_with_log_volume_eV": -1.59, "least_direct_gap_slope_with_log_volume_eV": -0.91, "hydrostatic_bulk_modulus_GPa": 155}, "measured": ["The measured bulk modulus is 146.5 GPa (quoted by Gudelli et al., arXiv:1311.1572, 2013).", "Crystals usually soften as they warm, so a modulus that is measured at room temperature tends to lie below the true one at 0 K.", "Measured: bulk modulus 146.5 GPa (marcasite, 298 K, DAC XRD compression).", "Measured: bulk modulus 146.5 GPa (powder, high-pressure X-ray diffraction).", "Measured on FeS2 (pyrite, Pa-3): pressure slope of the gap -11.3 meV/GPa (linear decrease up to 28 GPa)."], "ground_state": {"method": "r²SCAN", "program": "dft", "energy_above_hull_meV_per_atom": 0, "band_gap_eV": 1.34, "magnetic_order": "none"}, "notes_on_the_results": {"notes": ["With 2% less and more volume (steps of 0.02 in ln V), and the shape and atoms relaxed, the pressure changes by +3.25 and −2.96 GPa, which is a bulk modulus of 155 GPa. Each 1% of volume changes a by 0.34%, b by 0.32% and c by 0.35%.", "The r²SCAN gap changes by +32 meV when squeezed and by −31 meV when stretched, so dE/d ln V is −1.59 eV and dE/dP is 10.3 meV per GPa.", "The least direct gap changes by +18 meV when squeezed and by −18 meV when stretched, so its dE/d ln V is −0.91 eV and its dE/dP is 5.9 meV per GPa.", "A slope of under 1 eV in the volume is within the method's error, so even its sign is unsure."]}, "run_times": {"this_property": ["r²SCAN relaxation in a fixed cell, 6 runs (6 atoms, 480 k-points): from 8 s (1 step) to 37 s (4 steps) on 4 vCPUs, summing to 1.8 min.", "r²SCAN single point with band energies, 3 runs (6 atoms, 120 k-points): from 4 s (bands at 76 k-points) to 4 s (bands at 72 k-points) on 4 vCPUs (AMD EPYC), summing to 12 s.", "Together these used 7.8 vCPU-minutes."]}}